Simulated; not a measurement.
{"formula": "Cu2InS3", "space_group": "Fdd2", "property": "plasma frequency and Fermi velocity", "method": {"name": "r²SCAN", "program": "The DFT code and BoltzTraP2 26.3.1", "known_error": "In our tests on 28 metals, its plasma frequencies missed the measured ones by 13% in the median and were mostly too high, most of all in the magnets Fe and FeSn, at 1.7 and 2.6 times the measured."}, "notes": ["BoltzTraP2 interpolated the bands from 1407 irreducible k-points. The sums over the Fermi surface are at 300 K, without spin–orbit coupling. The plasma frequency is Drude's, unscreened. All electrons are taken to have one mean free path λ, which isn't calculated. Correlations that make electrons heavier are left out."], "values": {"plasma_frequency_eV": 2.28, "rms_fermi_velocity_1e5_m_per_s": 2.96, "resistivity_times_mean_free_path_1e-16_ohm_m2": 29.9, "lowest_plasma_frequency_eV": 1.98, "highest_plasma_frequency_eV": 2.48, "resistivity_times_mean_free_path_along_best_axis_1e-16_ohm_m2": 24.6, "resistivity_times_mean_free_path_along_worst_axis_1e-16_ohm_m2": 37.4}, "structure": {"cell": {"a": 7.653, "b": 22.876, "c": 10.855}, "sites": [["Cu", "8a", 0, 0, 0], ["Cu", "8a", 0, 0, 0.496], ["Cu", "16b", 0.0043, 0.1642, 0.4921], ["In", "16b", 0.0094, 0.3282, 0.4941], ["S", "16b", 0, 0.2413, 0.3603], ["S", "16b", 0.0121, 0.0799, 0.8706], ["S", "16b", 0.0207, 0.4181, 0.8775]], "relaxed_in": "r²SCAN", "starting_structure": "a calculated one from the Alexandria database"}, "ground_state": {"method": "r²SCAN", "program": "dft", "energy_above_hull_meV_per_atom": 0, "magnetic_order": "none"}, "notes_on_the_results": {"notes": ["The plasma frequency is 2.48 eV along c, 2.35 along a and 1.98 along b, with a root mean square of 2.28. On their own k-mesh, these sums have 0.45 states per eV and atom at the Fermi level.", "The resistivity times λ is 24.6 × 10⁻¹⁶ Ω m² along c, 30.4 along a and 37.4 along b, with a harmonic mean of 29.9."]}, "run_times": {"this_property": ["r²SCAN single point with band energies, 11 runs (24 atoms, 96 k-points): from 29 s (bands at 37 k-points) to 3.4 min (bands at 560 k-points) on 16 vCPUs (AMD EPYC), summing to 24 min.", "BoltzTraP2, band interpolation and Boltzmann transport, 5 runs (24 atoms, 8 bands): from 4 s (37 irreducible k-points) to 15 s (1,407 irreducible k-points) on 4 vCPUs (Intel Xeon), summing to 38 s.", "Together these used 6.4 vCPU-hours."]}}